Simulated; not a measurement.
{"formula": "TaRh3", "space_group": "Pm-3m", "property": "magnetic order and moments", "units": {"net spin moment": "μB per formula unit"}, "notes": ["The measured volume is a single paper's, mostly at room temperature, and other papers' can differ from it by 1 or 2%.", "A ground state's magnetic order is among collinear orders.", "A ground state's net spin moment is of the spins alone.", "A hybrid's magnetic order is among a few collinear orders from r²SCAN's search.", "The starting structure is a measured one from the Crystallography Open Database, with 4 atoms in the primitive cell.", "Each ground state has the lowest of a few collinear magnetic orders, which needn't be the real crystal's.", "A method without structure_from relaxed the crystal itself. Its time sums all of its runs on this crystal, with any search of magnetic orders. A method with structure_from starts from that ground state, whose runs its time leaves out, and so does one with relaxed_again_from, which then relaxes the crystal by its own method. Runs on elements and free atoms, which many crystals share, are mostly left out too. Machines differ, so like runs' times can differ severalfold. K-points are counted before symmetry."], "calculated": {"the local density approximation": [{"method": "LDA", "program": "our DFT code", "values": {"magnetic order": "none", "net spin moment": 0.0}, "volume_above_measured_percent": -3.1, "vCPU_hours": 0.044, "longest_run": "Our DFT code, LDA relaxation (4 atoms, 3,456 k-points, 4 steps): 8 s on 4 vCPUs (AMD EPYC)"}], "GGAs": [{"method": "AM05", "program": "VASP 6.6.1", "values": {"magnetic order": "none", "net spin moment": 0.0}, "volume_above_measured_percent": -1.6}, {"method": "BLYP", "program": "our DFT code", "values": {"magnetic order": "none", "net spin moment": 0.0}, "volume_above_measured_percent": 7.2, "vCPU_hours": 0.048, "longest_run": "Our DFT code, BLYP relaxation (4 atoms, 3,456 k-points, 4 steps): 14 s on 4 vCPUs (Intel Xeon)"}, {"method": "PBE", "program": "VASP 6.6.1", "values": {"magnetic order": "none", "net spin moment": 0.0}, "volume_above_measured_percent": 2.5}, {"method": "PBE", "program": "our DFT code", "values": {"magnetic order": "none", "net spin moment": 0.0}, "volume_above_measured_percent": 2.5, "vCPU_hours": 0.046, "longest_run": "Our DFT code, PBE relaxation (4 atoms, 3,456 k-points, 5 steps): 11 s on 4 vCPUs (Intel Xeon)"}, {"method": "PBEsol", "program": "our DFT code", "values": {"magnetic order": "none", "net spin moment": 0.0}, "volume_above_measured_percent": -1.1, "vCPU_hours": 0.042, "longest_run": "Our DFT code, PBEsol relaxation (4 atoms, 3,456 k-points, 4 steps): 9 s on 4 vCPUs (AMD EPYC)"}, {"method": "PBEsol", "program": "VASP 6.6.1", "values": {"magnetic order": "none", "net spin moment": 0.0}, "volume_above_measured_percent": -1.1}, {"method": "revPBE", "program": "our DFT code", "values": {"magnetic order": "none", "net spin moment": 0.0}, "volume_above_measured_percent": 3.7, "vCPU_hours": 0.042, "longest_run": "Our DFT code, revPBE relaxation (4 atoms, 3,456 k-points, 4 steps): 10 s on 4 vCPUs (Intel Xeon)"}, {"method": "RPBE", "program": "our DFT code", "values": {"magnetic order": "none", "net spin moment": 0.0}, "volume_above_measured_percent": 4.2, "vCPU_hours": 0.043, "longest_run": "Our DFT code, RPBE relaxation (4 atoms, 3,456 k-points, 4 steps): 9 s on 4 vCPUs (Intel Xeon)"}], "GGAs with dispersion forces": [{"method": "BEEF-vdW", "program": "VASP 6.6.1", "values": {"magnetic order": "none", "net spin moment": 0.0}, "volume_above_measured_percent": 3.7}, {"method": "optB86b-vdW", "program": "VASP 6.6.1", "values": {"magnetic order": "none", "net spin moment": 0.0}, "volume_above_measured_percent": 0.6}, {"method": "optB88-vdW", "program": "VASP 6.6.1", "values": {"magnetic order": "none", "net spin moment": 0.0}, "volume_above_measured_percent": 2.4}, {"method": "PBE+D3", "program": "our DFT code", "values": {"magnetic order": "none", "net spin moment": 0.0}, "volume_above_measured_percent": -0.3, "vCPU_hours": 0.042, "longest_run": "Our DFT code, PBE+D3 relaxation (4 atoms, 3,456 k-points, 4 steps): 8 s on 4 vCPUs (AMD EPYC)"}, {"method": "rev-vdW-DF2", "program": "VASP 6.6.1", "values": {"magnetic order": "none", "net spin moment": 0.0}, "volume_above_measured_percent": 0.8}, {"method": "revPBE+D3", "program": "our DFT code", "values": {"magnetic order": "none", "net spin moment": 0.0}, "volume_above_measured_percent": -1.6, "vCPU_hours": 0.044, "longest_run": "Our DFT code, revPBE+D3 relaxation (4 atoms, 3,456 k-points, 4 steps): 10 s on 4 vCPUs (Intel Xeon)"}, {"method": "rVV10", "program": "VASP 6.6.1", "values": {"magnetic order": "none", "net spin moment": 0.0}, "volume_above_measured_percent": 5.1}, {"method": "vdW-DF-cx", "program": "VASP 6.6.1", "values": {"magnetic order": "none", "net spin moment": 0.0}, "volume_above_measured_percent": -0.6}, {"method": "vdW-DF2", "program": "VASP 6.6.1", "values": {"magnetic order": "none", "net spin moment": 0.0}, "volume_above_measured_percent": 10.4}, {"method": "vdW-DF3-opt2", "program": "VASP 6.6.1", "values": {"magnetic order": "none", "net spin moment": 0.0}, "volume_above_measured_percent": 0.6}], "meta-GGAs": [{"method": "LAK", "program": "VASP 6.6.1", "values": {"magnetic order": "none", "net spin moment": 0.0}, "volume_above_measured_percent": 4.5}, {"method": "MS2", "program": "VASP 6.6.1", "values": {"magnetic order": "none", "net spin moment": 0.0}, "volume_above_measured_percent": -1.0}, {"method": "OFR2", "program": "VASP 6.6.1", "values": {"magnetic order": "none", "net spin moment": 0.0}, "volume_above_measured_percent": -0.8}, {"method": "revTPSS", "program": "VASP 6.6.1", "values": {"magnetic order": "none", "net spin moment": 0.0}, "volume_above_measured_percent": -0.9}, {"method": "r²SCAN", "program": "our DFT code", "values": {"magnetic order": "none", "net spin moment": 0.0}, "volume_above_measured_percent": 0.3, "vCPU_hours": 0.059, "longest_run": "Our DFT code, r²SCAN relaxation (4 atoms, 3,456 k-points, 4 steps): 12 s on 4 vCPUs (Intel Xeon)"}, {"method": "r²SCAN", "program": "VASP 6.6.1", "values": {"magnetic order": "none", "net spin moment": 0.0}, "volume_above_measured_percent": 0.3}, {"method": "r²SCAN", "program": "ABINIT 10.8.3", "values": {"magnetic order": "none", "net spin moment": 0.0}, "volume_above_measured_percent": 0.6}, {"method": "r²SCAN+D3", "program": "our DFT code", "values": {"magnetic order": "none", "net spin moment": 0.0}, "volume_above_measured_percent": -0.9, "vCPU_hours": 0.043, "longest_run": "Our DFT code, r²SCAN+D3 relaxation (4 atoms, 3,456 k-points, 5 steps): 10 s on 4 vCPUs (AMD EPYC)"}, {"method": "r²SCAN+D4", "program": "our DFT code", "values": {"magnetic order": "none", "net spin moment": 0.0}, "volume_above_measured_percent": -0.4, "vCPU_hours": 0.051, "longest_run": "Our DFT code, r²SCAN+D4 relaxation (4 atoms, 3,456 k-points, 4 steps): 13 s on 4 vCPUs (Intel Xeon)"}, {"method": "r²SCAN+rVV10", "program": "our DFT code", "values": {"magnetic order": "none", "net spin moment": 0.0}, "volume_above_measured_percent": -0.6, "vCPU_hours": 0.081, "longest_run": "Our DFT code, r²SCAN+rVV10 relaxation (4 atoms, 3,456 k-points, 5 steps): 8 s on 16 vCPUs (Intel Xeon)"}, {"method": "r²SCAN-L", "program": "VASP 6.6.1", "values": {"magnetic order": "none", "net spin moment": 0.0}, "volume_above_measured_percent": 2.3}, {"method": "SCAN", "program": "VASP 6.6.1", "values": {"magnetic order": "none", "net spin moment": 0.0}, "volume_above_measured_percent": -1.2}], "hybrid functionals": [{"method": "B3LYP", "program": "our DFT code", "values": {"magnetic order": "none", "net spin moment": 0.0}, "volume_above_measured_percent": 3.4, "vCPU_hours": 1.6, "longest_run": "Our DFT code, B3LYP relaxation (4 atoms, 500 k-points, 5 steps): 2.5 min on 16 vCPUs (Intel Xeon)"}, {"method": "HSE06", "program": "our DFT code", "values": {"magnetic order": "none", "net spin moment": 0.0}, "volume_above_measured_percent": -0.9, "vCPU_hours": 1.0, "longest_run": "Our DFT code, HSE06 relaxation (4 atoms, 500 k-points, 5 steps): 77 s on 16 vCPUs (Intel Xeon)"}, {"method": "HSE06", "program": "VASP 6.6.1", "values": {"magnetic order": "none", "net spin moment": 0.0}, "volume_above_measured_percent": -1.3}, {"method": "HSE06+D3", "program": "our DFT code", "values": {"magnetic order": "none", "net spin moment": 0.0}, "volume_above_measured_percent": -4.3, "vCPU_hours": 1.3, "longest_run": "Our DFT code, HSE06+D3 relaxation (4 atoms, 500 k-points, 5 steps): 2.1 min on 16 vCPUs (Intel Xeon)"}, {"method": "HSEsol", "program": "our DFT code", "values": {"magnetic order": "none", "net spin moment": 0.0}, "volume_above_measured_percent": -3.0, "vCPU_hours": 1.1, "longest_run": "Our DFT code, HSEsol relaxation (4 atoms, 500 k-points, 5 steps): 88 s on 16 vCPUs (Intel Xeon)"}, {"method": "PBE0", "program": "our DFT code", "qualified_as": {"magnetic order": "with moments that are too faint to trust"}, "values": {"magnetic order": "ferromagnetic", "net spin moment": 0.14}, "volume_above_measured_percent": -0.7, "vCPU_hours": 2.8, "longest_run": "Our DFT code, PBE0 relaxation (4 atoms, 500 k-points, spin-polarised, 4 steps): 4.5 min on 16 vCPUs (Intel Xeon)"}, {"method": "r²SCAN0", "program": "our DFT code", "values": {"magnetic order": "none", "net spin moment": 0.0}, "volume_above_measured_percent": -2.0, "vCPU_hours": 15, "longest_run": "Our DFT code, r²SCAN0 single point (4 atoms, 1,372 k-points, spin-polarised): 11 min on 16 vCPUs (Intel Xeon)", "notes_on_the_results": {"notes": ["Our DFT code warns that on 864 and on 1,372 points the held run is probably on a saddle, so a held moment may lie lower there than is given."]}}, {"method": "r²SCANh", "program": "our DFT code", "values": {"magnetic order": "none", "net spin moment": 0.0}, "volume_above_measured_percent": -0.6, "vCPU_hours": 1.1, "longest_run": "Our DFT code, r²SCANh single point (4 atoms, 500 k-points, spin-polarised): 75 s on 16 vCPUs (AMD EPYC)"}]}}